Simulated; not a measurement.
{"formula": "CsK2CoO2", "space_group": "I4/mmm", "property": "lattice thermal conductivity", "of": {"temperature_K": 300}, "method": {"name": "the phonons' Boltzmann equation with three-phonon, four-phonon and isotope scattering but none by spins, and wave-like tunnelling between branches, on forces from r²SCAN", "program": "The DFT code, phono3py 4.13 and FourPhonon 1.3, with our own scripts for the force constants", "known_error": "In our tests near 300 K, some in PBEsol, crystals that were too anharmonic for this method or had imaginary modes came out at 0.3 to 4 times the measured value."}, "notes": ["The crystal is taken as perfectly ordered, and any mixing of its elements on one kind of site, as in a solid solution, would usually lower the conductivity, and greatly if their masses differ widely.", "Wavevectors q are in the reciprocal axes of the conventional cell.", "The remaining notes are on the crystal's structure and ground state.", "r²SCAN can choose the wrong magnetic order, or give one to a crystal that really has none."], "caution": "Some of these results are doubtful; see the notes after them.", "values": {"conductivity_W_per_m_K": null}, "structure": {"cell": {"a": 5.261, "c": 9.741}, "sites": [["Cs", "2a", 0, 0, 0], ["K", "4d", 0, 0.5, 0.25], ["Co", "2b", 0, 0, 0.5], ["O", "4e", 0, 0, 0.3212]], "relaxed_in": "r²SCAN", "starting_structure": "a calculated one from the Materials Project"}, "ground_state": {"method": "r²SCAN", "program": "dft", "energy_above_hull_meV_per_atom": 0, "magnetic_order": "antiferromagnetic"}, "notes_on_the_results": {"notes": ["The conductivity isn't settled, since at 300 K the calculated widths of its phonons are on average 8.3% of their frequencies, and we trust this perturbation theory only up to 8%. The fitted force constants give no imaginary phonon.", "The solution itself came to 0.93 W/(m K), as a mean over directions. That and the figures below may be far off, and count as no values. In our tests, crystals that were too anharmonic mostly came out at 0.4 to 0.9 times their measured conductivities, but CuI at 4 times. The force constants were fitted to the forces in 54 randomly displaced supercells, with Born charges found by perturbation theory with PBEsol+U, on the crystal as relaxed in that, with a U of 3.32 eV on Co.", "By direction, the solution came to 1.01 W/(m K) in the plane of a and b, and 0.77 along c.", "The forces are those of the antiferromagnetic state that was calculated, at 0 K. Its spins then have less symmetry than the crystal, so the fit averages the force constants over their domains, and misses the harmonic forces by 1.1%. Heat that the spins carry is left out, and so is their scattering of phonons. That scattering would lower the lattice's part, above all where the spins are disordered. In our test at 300 K, MnF₂, MnO and MnTe, and NiO and Fe₂O₃ with a U, came out at 0.7 to 1.4 times their measured conductivities, but Cr₂O₃ at 3.4 times.", "The heat capacity is 1.66 MJ/(m³ K). In displacements as large as classical thermal motion's, the cubic forces are 26% of the harmonic ones. The strongest bonds set that figure, which says little of a loosely held atom. Over all the modes, most of which carry little heat, the phonons' widths are on average 8.3% of their frequencies. Four-phonon collisions make 24% of the scattering of those that carry the heat.", "Half of the heat is carried by phonons below 37 cm⁻¹, and nine tenths below 149, in a spectrum that reaches 774 and whose widest gap runs from 265 to 630. Half is carried by free paths of over 2.9 nm, in modes that hold 3.0% of the heat capacity. Half is carried by phonons that are faster than 1.6 km/s, and half by those that live longer than 2.5 ps. These medians follow whichever modes still carry the heat, so more scattering can raise them.", "By frequency, in steps of 20 cm⁻¹ from zero, the shares of the heat are 27, 26, 4, 5, 7, 10, 8, 4, 2 and 1%, with 5% above 200. By branch, counted from the lowest at each wavevector, the first 6 carry 18, 24, 15, 4, 6 and 9%, and the other 12 together 24%.", "These are the 8 modes with the largest shares of the heat on this mesh of 2,366 wavevectors, each with its number of equivalent wavevectors, its frequency, speed and lifetime, and their joint share: branch 2 at q = (1/13, 0, 0), ×4, 9 cm⁻¹, 1.8 km/s, 220 ps, 8.9%; branch 1 at q = (1/13, 0, 1/7), ×8, 10 cm⁻¹, 1.6 km/s, 50 ps, 2.8%; branch 3 at q = (1/13, 1/13, 0), ×4, 24 cm⁻¹, 3.1 km/s, 22 ps, 2.5%; branch 3 at q = (1/13, 0, 0), ×4, 19 cm⁻¹, 3.7 km/s, 13 ps, 2.3%; branch 3 at q = (1/13, 0, 1/7), ×8, 24 cm⁻¹, 3.3 km/s, 9.4 ps, 2.3%; branch 3 at q = (1/13, 1/13, 1/7), ×8, 28 cm⁻¹, 3.0 km/s, 10 ps, 1.9%; branch 2 at q = (2/13, 0, 0), ×4, 17 cm⁻¹, 1.6 km/s, 61 ps, 1.4%; branch 2 at q = (2/13, 0, 1/7), ×8, 18 cm⁻¹, 1.5 km/s, 32 ps, 1.3%. The modes nearest Γ also stand for the longer waves that the mesh misses, so their shares, and those of the lowest frequencies, depend on the mesh. The four-phonon rates are sampled at random, so the lifetime and share of a mode that is scattered mostly that way can be far off.", "It would be 40% higher without four-phonon scattering, the same with one isotope of each element, and 1% lower by relaxation times, which treat every collision as resisting the flow. Tunnelling between modes gives 21% of it, or 0.19 W/(m K), which is left out of the shares of the heat above. Our own correction for the longest sound waves, which phono3py's mesh samples poorly, gives 8% of the conductivity. In grains of 100 nm, whose walls scatter every phonon, it is 0.80 W/(m K), or 86% as much. That includes 0.19 W/(m K) of tunnelling, which was calculated again with the walls' scattering added to the modes' widths. Of the heat in those grains, tunnelling aside, half is carried below 65 cm⁻¹ and nine tenths below 159, and the lowest three branches carry 48%. With tunnelling, the conductivity within such a grain is 0.83 W/(m K) along a, 0.83 along b and 0.72 along c. Tunnelling isn't calculated again for the mean values without four-phonon scattering and with one isotope of each element, but is held at 0.19 W/(m K).", "By the fitted force constants, the lowest optical mode at Γ is 65 cm⁻¹, moving the atoms mostly perpendicular to c, with 56% of its kinetic energy on Cs, 18% on K, 13% on Co and 13% on O; and the lowest mode of the waves that double the cell, at q = (1/2, 1/2, 0), is 13 cm⁻¹, moving the atoms mostly perpendicular to c, with 80% of its kinetic energy on Cs and 18% on K. Under 40 cm⁻¹ the fit can be off by tens of cm⁻¹, and can hide a weak instability. A mode can be low because its atoms are heavy, so these shares needn't show which atom is held most loosely.", "At 300 K its phonons are strongly damped. Heat then also shifts their frequencies, which is left out, and can change the value by a third or more.", "Its harmonic spectrum, by frozen waves, isn't settled, since shifts of the atoms by about 0.003 Å changed the energy or the moments by more than harmonic forces allow. So its stability isn't known, and the same may have spoilt the numbers here.", "The remaining notes are on the crystal's structure and ground state.", "In rougher runs, whose k-points may differ, another magnetic order lies only 0.5 meV per Co above the one that is given, and has a gap in r²SCAN that is about 0.3 eV narrower.", "Without a U, the gap in r²SCAN of a compound with moments on an open d shell can be several times too narrow."]}, "run_times": {"this_property": ["Drawing of randomly displaced supercells: 1 s on 4 vCPUs (AMD EPYC).", "r²SCAN single point, 58 runs (spin-polarised): from 46 s (36 atoms, 2×2×2 k-mesh) to 5.9 min (60 atoms, 9 k-points) on 16 vCPUs (AMD EPYC), summing to 2.5 h.", "PBEsol+U single point, 5 runs (12 atoms, spin-polarised): from 7 s (3×3×3 k-mesh, light settings) to 20 s (144 k-points) on 4 vCPUs (AMD EPYC), summing to 57 s.", "PBEsol+U search for the lowest filling of the orbitals, 2 runs (12 atoms, 8 k-points, spin-polarised, light settings): 6 to 13 s each on 4 vCPUs (AMD EPYC).", "PBEsol+U relaxation (12 atoms, 36 k-points, spin-polarised, 5 steps): 17 s on 4 vCPUs (AMD EPYC).", "PBEsol+U single point with band energies (12 atoms, 144 k-points, bands at 55 k-points, spin-polarised): 11 s on 16 vCPUs (AMD EPYC).", "PBEsol+U single point with band energies (12 atoms, 144 k-points, bands at 23 k-points, spin-polarised): 22 s on 4 vCPUs (AMD EPYC).", "PBEsol+U DFPT permittivity and Born charges with their ground state (12 atoms, 60 k-points, 160-point k-mesh for the field's response in a reduced basis, 400-point k-mesh for the sum of the electric susceptibility, spin-polarised): 3.2 min on 16 vCPUs (AMD EPYC).", "phono3py and FourPhonon, phonon Boltzmann transport with three-phonon scattering and randomly sampled four-phonon processes, after a fit of force constants to given forces (6 atoms, 2,366 three-phonon q-points): 3.0 min on 16 vCPUs (AMD EPYC).", "Together these used 42 vCPU-hours."]}}